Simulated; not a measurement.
{"formula": "Nb6FeCu", "space_group": "I4/mmm", "property": "plasma frequency and Fermi velocity", "method": {"name": "r²SCAN", "program": "The DFT code and BoltzTraP2 26.3.1", "known_error": "In our tests on 28 metals, its plasma frequencies missed the measured ones by 13% in the median and were mostly too high, most of all in the magnets Fe and FeSn, at 1.7 and 2.6 times the measured."}, "notes": ["BoltzTraP2 interpolated the bands from 3480 irreducible k-points. The sums over the Fermi surface are at 300 K, without spin–orbit coupling. The plasma frequency is Drude's, unscreened. All electrons are taken to have one mean free path λ, which isn't calculated. Correlations that make electrons heavier are left out.", "These are the figures of the magnetic order that is given, and can change much with that order.", "The remaining notes are on the crystal's structure and ground state.", "r²SCAN puts the magnetic metals Cr, Fe and Co too low in energy beside many of their compounds, so one that has been made can seem unstable, most of all where that element is among its competing phases.", "r²SCAN can give a metal moments that are too large, or that the real one lacks, and can choose the wrong order."], "values": {"plasma_frequency_eV": 4.06, "rms_fermi_velocity_1e5_m_per_s": 3.31, "resistivity_times_mean_free_path_1e-16_ohm_m2": 11.2, "lowest_plasma_frequency_eV": 3.31, "highest_plasma_frequency_eV": 4.38, "resistivity_times_mean_free_path_along_best_axis_1e-16_ohm_m2": 9.88, "resistivity_times_mean_free_path_along_worst_axis_1e-16_ohm_m2": 15.4}, "structure": {"cell": {"a": 4.642, "c": 12.273}, "sites": [["Nb", "4e", 0, 0, 0.248], ["Nb", "8g", 0, 0.5, 0.1202], ["Fe", "2a", 0, 0, 0], ["Cu", "2b", 0, 0, 0.5]], "relaxed_in": "r²SCAN", "starting_structure": "a calculated one from the Alexandria database"}, "ground_state": {"method": "r²SCAN", "program": "dft", "energy_above_hull_meV_per_atom": 96, "magnetic_order": "antiferromagnetic"}, "notes_on_the_results": {"notes": ["The plasma frequency is 4.38 eV in the ab plane and 3.31 along c, with a root mean square of 4.06. On their own k-mesh, these sums have 0.95 states per eV and atom at the Fermi level.", "The resistivity times λ is 9.88 × 10⁻¹⁶ Ω m² in the ab plane and 15.4 along c, with a harmonic mean of 11.2."]}, "run_times": {"this_property": ["r²SCAN single point with band energies, 23 runs (16 atoms, 324 k-points, spin-polarised): from 11 s (bands at 40 k-points) to 2.4 min (bands at 386 k-points) on 16 vCPUs, summing to 28 min.", "BoltzTraP2, band interpolation and Boltzmann transport, 5 runs (16 atoms, 24 bands): from 6 s (40 irreducible k-points) to 23 s (1,320 irreducible k-points) on 4 vCPUs, summing to 53 s.", "BoltzTraP2, band interpolation and Boltzmann transport (16 atoms, 24 bands, 3,480 irreducible k-points): 73 s on 32 vCPUs (Intel Xeon).", "Together these used 8.3 vCPU-hours."]}}